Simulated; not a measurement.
{"material": "Cu(111) on TeO₂(100) (paratellurite structure)", "family": "metal films on oxides and halides", "design": {"metal": "Cu(111)", "substrate": "TeO2(100)"}, "interface": "Cu(111) on TeO₂(100) (paratellurite structure)", "metal_structure": "fcc", "model": "A clean film on a clean face, at 0 K. It is strained to a common cell with at least six of its atoms to a layer, and never to a smaller one or a multiple of that, even where the two lattices match, so it usually meets the face at many different sites. The work of adhesion is the work to part them, or twice the metal's surface energy if that is less. The contact angle follows from it by the Young–Dupré equation.", "method": "r²SCAN+rVV10 with PAW at 450 eV, in the DFT code. The learned potential PET-MAD searched for the face's reconstruction and the film's placing, and DFT relaxed the lowest that it found, with the ceramic's lower half held and the film's outer layers rigid. There is no dipole correction. Each material's crystal and surface energy, and an insulator's band edges, were calculated once beforehand, and aren't among this design's timed runs.", "check_against_measurements": {"summary": "The work of adhesion was compared with published wetting, mostly read at second hand (Harding 1970, Ogino 1973, Li 1992, Gladkikh 2015, and others). Nearly all is of liquid drops, whose works were divided by 0.78, the median ratio of the liquids' measured tensions to the calculated surface energies. On 46 pairs, changes were 0.73 J/m² off, against 0.84 for predicting none, but changes of substrate alone were no better than predicting none, and Fe, Co and Ni on silica came out about 1 J/m² too low. So the least change is supported only for a change of metal. A single contact angle, fitted to all pairs, does better, at 0.60. Pairs that reacted in the laboratory were left out, though some are allowed here, such as Ti on MgO. The angle was not scored, and the height and the barrier are unchecked. Three pairs that were found later, on Y₂O₃ and BaTiO₃, were missed by 0.4 to 0.6 J/m², and leave those figures nearly as they are. Only 16 of the listed crystals were compared, so the rest are unchecked, as are films of Sb, Bi and compounds.", "properties": {"work of adhesion": {"bar": "missed, with an error in a change of 0.73 J/m² where at most 0.45 was allowed, and 73% of signs right where 80% were needed", "least_change_taken_as_resolved": "0.8 J/m²"}}, "failed": {"a work of adhesion's change between two substrates": "an error in a change of 0.68 J/m², against a bar of 0.45 and 0.60 for predicting no change"}}, "work_of_adhesion_J_per_m2": 0.61, "work_to_part_J_per_m2": 0.61, "work_to_part_before_sides_relax_J_per_m2": 0.97, "work_to_part_by_PET_MAD_J_per_m2": 0.43, "given_back_as_sides_relax_J_per_m2": {"film": 0.13, "ceramic": 0.24}, "contact_angle_degrees": 132, "metal_surface_energy_J_per_m2": 1.85, "ceramic_surface_energy_mean_of_both_faces_J_per_m2": 0.66, "first_layer_above_highest_ceramic_atom_angstrom": 2.06, "first_layer_to_nearest_ceramic_atom": {"Cu–Te": {"least_angstrom": 2.42, "mean_angstrom": 3.25, "film_atoms": 13, "film_atoms_near_the_least": 3, "near_means_within_angstrom": 0.35}, "Cu–O": {"least_angstrom": 2.1, "mean_angstrom": 2.9, "film_atoms": 13, "film_atoms_near_the_least": 4, "near_means_within_angstrom": 0.35}}, "in_the_top_angstrom_of_a_cell_of_the_bare_face": "1 Te and 3 O", "area_angstrom2": 73.1, "film_principal_strains": [0.0547, -0.0295], "angle_as_laid_between_film_shortest_in_plane_bond_and_face_shortest_repeat_degrees": 12.8, "k_mesh": [3, 3, 1], "electron_barrier_with_HSE06_edges_eV": 1.61, "ceramic_HSE06_gap_on_its_mesh_eV": 4.25, "barrier_range_over_the_middle_atoms_eV": 0.28, "barrier_definition": "The bulk's HSE06 conduction edge, lined up on the electrostatic potential at the slab's middle atoms, less the slab's r²SCAN+rVV10 Fermi level. The range is the span of those atoms' line-ups. That span is between single sites of a thin, relaxed slab, and isn't the mean's error. In 173 test designs the innermost atoms alone moved the mean by at most about 0.25 eV.", "bulk_HSE06_and_r2SCAN_edges_seconds_on_16_CPUs": 32, "crystals": ["TeO₂ is indexed in P41212, with a = 4.788 Å, c = 7.630 Å, as DFT relaxed it. It started from the Crystallography Open Database's entry 1530871, which PET-MAD relaxed first."], "structure_relaxed_by_PET_MAD": {"cell_angstrom": [[4.788, 7.63, 0.0], [-4.788, 7.63, 0.0], [0.0, 0.0, 28.258]], "elements": ["Te", "Te", "O", "O", "O", "O", "O", "O", "O", "O", "Te", "Te", "Te", "Te", "O", "O", "O", "O", "O", "O", "O", "O", "Te", "Te", "Te", "Te", "O", "O", "O", "O", "O", "O", "O", "O", "Te", "Te", "Te", "Te", "O", "O", "O", "O", "O", "O", "O", "O", "Te", "Te", "Cu", "Cu", "Cu", "Cu", "Cu", "Cu", "Cu", "Cu", "Cu", "Cu", "Cu", "Cu", "Cu", "Cu", "Cu", "Cu", "Cu", "Cu", "Cu", "Cu", "Cu", "Cu", "Cu", "Cu", "Cu", "Cu", "Cu", "Cu", "Cu", "Cu", "Cu", "Cu", "Cu", "Cu", "Cu", "Cu", "Cu", "Cu", "Cu", "Cu", "Cu", "Cu", "Cu", "Cu", "Cu", "Cu", "Cu", "Cu", "Cu", "Cu", "Cu", "Cu"], "positions_angstrom": [[2.268, 5.615, 5.5], [-2.52, 5.615, 5.5], [0.797, 4.493, 5.656], [0.797, 12.123, 5.656], [-0.762, 9.897, 6.436], [-0.762, 2.267, 6.436], [1.636, 7.189, 6.24], [-3.152, 7.189, 6.24], [-1.504, 12.727, 7.035], [-1.504, 5.097, 7.035], [-0.168, 11.277, 7.432], [-0.168, 3.647, 7.432], [-4.69, 7.7, 7.74], [0.097, 7.7, 7.74], [-3.539, 9.084, 8.291], [1.249, 9.084, 8.291], [-1.657, 10.963, 8.88], [-1.657, 3.333, 8.88], [0.726, 6.246, 8.774], [0.726, 13.876, 8.774], [-1.153, 8.119, 9.389], [3.635, 8.119, 9.389], [-2.279, 9.538, 9.929], [2.509, 9.538, 9.929], [2.232, 5.734, 10.116], [-2.559, 5.707, 10.132], [1.208, 4.223, 10.652], [1.243, 11.83, 10.728], [-0.698, 10.016, 11.308], [-0.72, 2.423, 11.341], [1.579, 6.986, 11.392], [-3.221, 7.005, 11.348], [-1.052, 13.006, 11.662], [-1.081, 5.399, 11.716], [-0.146, 11.503, 12.338], [-0.086, 3.919, 12.289], [-4.618, 7.476, 12.78], [0.251, 7.614, 12.848], [-3.297, 8.939, 12.961], [1.553, 9.09, 12.85], [-1.901, 11.322, 13.469], [-1.698, 3.691, 13.671], [0.963, 6.704, 14.302], [0.744, 13.933, 14.098], [-0.754, 8.912, 14.46], [3.945, 8.604, 14.513], [-2.44, 9.816, 14.502], [2.423, 9.772, 14.496], [2.22, 18.47, 16.78], [2.989, 20.764, 16.624], [-1.022, 15.487, 16.523], [1.124, 22.455, 16.316], [-0.345, 17.849, 16.748], [-2.968, 17.222, 16.844], [4.13, 16.635, 16.627], [0.37, 20.161, 16.649], [-2.198, 19.594, 16.651], [0.022, 11.42, 16.69], [-1.465, 21.922, 16.636], [0.784, 13.732, 16.163], [1.519, 16.038, 16.728], [3.665, 18.131, 18.693], [-0.411, 12.891, 18.627], [0.276, 15.196, 18.632], [-2.296, 14.663, 18.523], [1.07, 17.541, 18.725], [-1.493, 16.951, 18.723], [0.656, 23.976, 18.696], [1.8, 19.933, 18.692], [-0.801, 19.336, 18.685], [-3.36, 18.736, 18.71], [-0.031, 21.669, 18.615], [2.079, 13.473, 18.576], [2.924, 15.783, 18.681], [0.262, 10.214, 20.702], [0.999, 12.562, 20.702], [1.736, 14.91, 20.702], [-0.842, 14.323, 20.702], [2.472, 17.258, 20.702], [-0.106, 16.67, 20.702], [-2.684, 16.084, 20.702], [3.209, 19.605, 20.702], [0.631, 19.018, 20.702], [-1.947, 18.431, 20.702], [1.367, 21.366, 20.702], [-1.211, 20.779, 20.702], [-0.474, 23.127, 20.702], [2.104, 18.627, 22.758], [2.84, 20.975, 22.758], [-1.211, 15.692, 22.758], [0.999, 22.735, 22.758], [-0.474, 18.04, 22.758], [-3.052, 17.453, 22.758], [3.945, 16.866, 22.758], [0.262, 20.388, 22.758], [-2.315, 19.801, 22.758], [-0.106, 11.584, 22.758], [-1.579, 22.148, 22.758], [0.631, 13.932, 22.758], [1.367, 16.279, 22.758]]}, "structure_relaxed_by_DFT": {"cell_angstrom": [[4.788, 7.63, 0.0], [-4.788, 7.63, 0.0], [0.0, 0.0, 28.258]], "elements": ["Te", "Te", "O", "O", "O", "O", "O", "O", "O", "O", "Te", "Te", "Te", "Te", "O", "O", "O", "O", "O", "O", "O", "O", "Te", "Te", "Te", "Te", "O", "O", "O", "O", "O", "O", "O", "O", "Te", "Te", "Te", "Te", "O", "O", "O", "O", "O", "O", "O", "O", "Te", "Te", "Cu", "Cu", "Cu", "Cu", "Cu", "Cu", "Cu", "Cu", "Cu", "Cu", "Cu", "Cu", "Cu", "Cu", "Cu", "Cu", "Cu", "Cu", "Cu", "Cu", "Cu", "Cu", "Cu", "Cu", "Cu", "Cu", "Cu", "Cu", "Cu", "Cu", "Cu", "Cu", "Cu", "Cu", "Cu", "Cu", "Cu", "Cu", "Cu", "Cu", "Cu", "Cu", "Cu", "Cu", "Cu", "Cu", "Cu", "Cu", "Cu", "Cu", "Cu", "Cu"], "positions_angstrom": [[2.268, 5.615, 5.5], [-2.52, 5.615, 5.5], [0.797, 4.493, 5.656], [0.797, 12.123, 5.656], [-0.762, 9.897, 6.436], [-0.762, 2.267, 6.436], [1.636, 7.189, 6.24], [-3.152, 7.189, 6.24], [-1.504, 12.727, 7.035], [-1.504, 5.097, 7.035], [-0.168, 11.277, 7.432], [-0.168, 3.647, 7.432], [-4.69, 7.7, 7.74], [0.097, 7.7, 7.74], [-3.539, 9.084, 8.291], [1.249, 9.084, 8.291], [-1.657, 10.963, 8.88], [-1.657, 3.333, 8.88], [0.726, 6.246, 8.774], [0.726, 13.876, 8.774], [-1.153, 8.119, 9.389], [3.635, 8.119, 9.389], [-2.279, 9.538, 9.929], [2.509, 9.538, 9.929], [2.254, 5.724, 10.113], [-2.539, 5.687, 10.137], [1.231, 4.212, 10.632], [1.254, 11.823, 10.714], [-0.679, 9.999, 11.246], [-0.688, 2.398, 11.274], [1.61, 6.97, 11.372], [-3.18, 6.986, 11.347], [-1.046, 12.974, 11.61], [-1.06, 5.353, 11.659], [-0.181, 11.467, 12.32], [-0.078, 3.878, 12.253], [-4.603, 7.483, 12.757], [0.254, 7.622, 12.83], [-3.312, 8.947, 12.946], [1.558, 9.084, 12.787], [-1.921, 11.251, 13.367], [-1.695, 3.626, 13.578], [0.984, 6.753, 14.282], [0.745, 13.95, 14.069], [-0.74, 8.925, 14.343], [3.874, 8.566, 14.43], [-2.437, 9.798, 14.513], [2.394, 9.756, 14.449], [2.215, 18.532, 16.717], [2.974, 20.815, 16.562], [-1.047, 15.534, 16.499], [1.101, 22.519, 16.336], [-0.361, 17.904, 16.689], [-2.969, 17.288, 16.793], [4.11, 16.692, 16.592], [0.357, 20.214, 16.609], [-2.212, 19.641, 16.601], [0.006, 11.466, 16.643], [-1.48, 21.974, 16.6], [0.766, 13.785, 16.161], [1.509, 16.094, 16.672], [3.662, 18.145, 18.636], [-0.417, 12.915, 18.575], [0.288, 15.213, 18.575], [-2.29, 14.663, 18.505], [1.067, 17.565, 18.668], [-1.489, 16.968, 18.66], [0.668, 23.986, 18.634], [1.795, 19.945, 18.639], [-0.803, 19.353, 18.633], [-3.366, 18.756, 18.666], [-0.044, 21.684, 18.572], [2.087, 13.484, 18.545], [2.913, 15.805, 18.631], [0.268, 10.198, 20.643], [1.004, 12.546, 20.643], [1.741, 14.894, 20.643], [-0.837, 14.306, 20.643], [2.478, 17.241, 20.643], [-0.1, 16.654, 20.643], [-2.678, 16.067, 20.643], [3.214, 19.589, 20.643], [0.636, 19.002, 20.643], [-1.942, 18.415, 20.643], [1.373, 21.35, 20.643], [-1.205, 20.763, 20.643], [-0.469, 23.11, 20.643], [2.109, 18.611, 22.699], [2.846, 20.958, 22.699], [-1.205, 15.676, 22.699], [1.004, 22.719, 22.699], [-0.469, 18.024, 22.699], [-3.047, 17.437, 22.699], [3.951, 16.85, 22.699], [0.268, 20.371, 22.699], [-2.31, 19.784, 22.699], [-0.1, 11.568, 22.699], [-1.574, 22.132, 22.699], [0.636, 13.915, 22.699], [1.373, 16.263, 22.699]]}, "run_times": ["search of a film's placings with PET-MAD (100 atoms): 67 s on 16 vCPUs (Intel Xeon).", "r²SCAN+rVV10 relaxation of a slab, 5 runs (48 to 100 atoms): 41 to 284 s each on 16 vCPUs (AMD EPYC, Intel Xeon).", "r²SCAN+rVV10 levels of a slab (100 atoms): 68 s on 16 vCPUs (AMD EPYC)."]}